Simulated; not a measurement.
{"formula": "Nb2WGa2", "space_group": "P4/mbm", "property": "relaxed structure and formation energy", "method": {"name": "r²SCAN", "program": "dft", "known_error": "On alloys and other crystals with few anions or none in our tests, it missed measured formation enthalpies by 0.05 eV per atom and volumes by 1.5% on average. Its competing phases and elements may have used any of our builds. Put on one zero, their energies agreed within 0.13 meV per atom in nine of ten, but about one magnetic run in fifty ended in another state."}, "notes": ["A learned potential took the relaxation's first steps, and DFT finished it. No distortion of lower symmetry was looked for, except any that an order of spins or orbitals brings, so the crystal may be unstable against one.", "The values with spin–orbit coupling rest on a further run, with no atom moved. All the others leave it out.", "The hull is built from a list of measured and predicted phases of these elements, in the same method. Most of those were relaxed by a learned potential and then loosely by DFT, which in a few left the potential's cell as it was.", "In our tests the cohesive energies of 22 transition metals missed by 0.4 eV per atom on average, and a compound carries its elements' errors in proportion.", "The states at the Fermi level are averaged over about 0.1 eV.", "The formation energy is relative to bcc Nb, bcc W and α-Ga.", "Our list of phases has no other structure of this formula, so none was compared."], "values": {"formation_energy_eV_per_atom": -0.288, "energy_above_hull_meV_per_atom": 50, "cohesive_energy_eV_per_atom": 5.59, "band_gap_eV": 0.0, "states_at_fermi_level_per_eV_per_atom": 0.31, "unenhanced_sommerfeld_coefficient_mJ_per_K2_per_mol_of_atoms": 0.73, "density_g_per_cm3": 10.52, "volume_Å3_per_atom": 16.07, "magnetic_order": "none", "formation_energy_with_spin_orbit_eV_per_atom": -0.287, "band_gap_with_spin_orbit_eV": 0.0, "states_at_fermi_level_with_spin_orbit_per_eV_per_atom": 0.27, "dimensions_of_bonding": 3, "is_polar": false, "nearest_neighbours_Å": {"Ga–Ga": 2.44, "Nb–Ga": 2.58, "W–Ga": 2.66}, "neighbours": {"Nb": "6 Ga (2 at 2.58 and 4 at 2.72 Å), 4 W at 3.05 Å and 7 Nb (1 at 3.35, 2 at 3.52 and 4 at 3.53 Å)", "W": "4 Ga at 2.66 Å, 8 Nb at 3.05 Å and 2 W at 3.52 Å", "Ga": "1 Ga at 2.44 Å, 6 Nb (2 at 2.58 and 4 at 2.72 Å) and 2 W at 2.66 Å"}, "lowest_mixture_of_other_formulas": [{"formula": "Nb3Ga2", "space_group": "P4/mbm", "share_of_atoms": 0.5, "formation_energy_eV_per_atom": -0.449, "structure_is_from": "the Materials Project"}, {"formula": "NbGa2", "space_group": "Pnma", "share_of_atoms": 0.3, "formation_energy_eV_per_atom": -0.378, "structure_is_by_analogy": true}, {"formula": "W", "share_of_atoms": 0.2}], "energy_above_that_mixture_meV_per_atom": 50}, "structure": {"cell": {"a": 6.761, "c": 3.516}, "sites": [["Nb", "4g", 0.1753, 0.6753, 0], ["W", "2b", 0, 0, 0.5], ["Ga", "4h", 0.3726, 0.8726, 0.5]], "relaxed_in": "r²SCAN", "before_relaxation": {"source": "a calculated one from the Alexandria database", "space_group": "P4/mbm", "cell": {"a": 6.809, "c": 3.537}, "sites": [["Nb", "4g", 0.175, 0.675, 0], ["W", "2b", 0, 0, 0.5], ["Ga", "4h", 0.3721, 0.8721, 0.5]]}}, "notes_on_the_results": {"notes": ["No lower state came from starting with parallel or opposed spins."]}, "run_times": {"relaxation_and_ground_state": ["The learned potential PET-MAD, first guess at the structure, which DFT may not use (10 atoms): 13 s on 4 vCPUs (AMD EPYC).", "r²SCAN single point, 9 runs: from 7 s (10 atoms, 72 k-points, spin-polarised) to 39 s (20 atoms, 96 k-points, spin-polarised, light settings) on 4 vCPUs (AMD EPYC), summing to 2.5 min.", "r²SCAN single point, 2 runs (20 atoms, 96 k-points, spin-polarised, light settings): 10 to 13 s each on 16 vCPUs (AMD EPYC).", "r²SCAN relaxation (10 atoms, 224 k-points, 5 steps): 14 s on 4 vCPUs (AMD EPYC).", "r²SCAN single point with band energies (10 atoms, 256 k-points, bands at 158 k-points): 10 s on 16 vCPUs (AMD EPYC).", "r²SCAN single point with density of states (10 atoms, 108 k-points, 864-point k-mesh for the density of states): 19 s on 4 vCPUs (AMD EPYC).", "r²SCAN+SOC single point with density of states (10 atoms, 108 k-points, 864-point k-mesh for the density of states): 16 s on 16 vCPUs (AMD EPYC).", "Together these used 26 vCPU-minutes."]}}